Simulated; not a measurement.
{"formula": "K2CuUCl8", "space_group": "P2/m", "property": "magnetic ground state among collinear orders", "method": {"name": "r²SCAN+U (U = 1 eV on uranium)", "program": "dft", "known_error": "On oxides and halides of Ce and uranium we have tested it on only two measured magnets, which are too few to give its error."}, "notes": ["The moments are spins alone, and a site's is that within a sphere whose radius is about 0.4 of its atom's shortest bond.", "A label such as Cl2 counts that element's sites, in the structure's order.", "The values with spin–orbit coupling rest on a further run, with no atom moved and the spins started along c. All the others leave it out. A small change in an actinide's spin doesn't show that the coupling matters little.", "r²SCAN binds monovalent Cu in halides too weakly against divalent Cu and the metal, by 0.3 to 0.5 eV for each Cu atom in our tests against measurement. So it makes the real CuCl, CuBr and CuI unstable, and halides with less Cu too stable.", "The moments on uranium are the spins alone, without the orbital moment, which opposes the spin and is usually as large or larger. The real moments on uranium, and their order, may be quite different, or they may vanish.", "The ground state's two gaps alone don't show whether spin–orbit coupling has inverted the bands.", "In our tests on UO₂, CeO₂ and CeF₃, the gap in r²SCAN+U was about 1 to 3 eV too narrow (against the measured gaps in Chen and Kaltsoyannis, J. Phys. Chem. C 126, 11426, 2022; Lukens et al., Chemical Science, 2023; and Itoh et al., Journal of Luminescence, 2009)."], "caution": "Some of these results are doubtful; see the notes after them.", "structure": {"cell": {"a": 6.448, "b": 9.509, "c": 6.425, "beta": 97.61}, "sites": [["K", "2i", 0, 0.2289, 0], ["Cu", "1g", 0.5, 0, 0.5], ["U", "1h", 0.5, 0.5, 0.5], ["Cl", "2m", 0.2223, 0, 0.2831], ["Cl", "2n", 0.148, 0.5, 0.2615], ["Cl", "4o", 0.3707, 0.3034, 0.7197]], "relaxed_in": "r²SCAN+U (U = 1 eV on uranium)", "starting_structure": "a calculated one from the Alexandria database"}, "values": {"magnetic_order": "ferromagnetic", "kind_of_order_is_decided_in_this_method": false, "net_moment_μB_per_formula_unit": 1.0, "magnetisation_T": 0.03, "site_moments_μB": {"Cu": -0.17, "U": 1.3, "Cl2": -0.04, "Cl3": -0.05}, "with_spin_orbit": {"sizes_of_spin_moments_μB": {"Cu": 0.15, "U": 1.16}, "net_spin_moment_μB_per_formula_unit": 0.9}, "without_it_on_the_same_k_points": {"sizes_of_spin_moments_μB": {"Cu": 0.17, "U": 1.3}, "net_spin_moment_μB_per_formula_unit": 1.0}, "list_of_orders": [{"order": "spins opposed in all of the U–U pairs at 6.43 Å, none at 6.45 Å and none at 9.51 Å", "energy_meV_per_magnetic_atom": -0.1}, {"order": "spins opposed in half of the U–U pairs at 6.43 Å, none at 6.45 Å and none at 9.51 Å", "energy_meV_per_magnetic_atom": -0.1}, {"order": "spins opposed in none of the U–U pairs at 6.43 Å, all at 6.45 Å and none at 9.51 Å", "energy_meV_per_magnetic_atom": 0.0}, {"order": "parallel spins", "energy_meV_per_magnetic_atom": 0}]}, "ground_state": {"method": "r²SCAN+U", "program": "dft", "energy_above_hull_meV_per_atom": 76}, "notes_on_the_results": {"notes": ["By their coarse meshes of k-points, the list's energies can be several meV off.", "The lowest orders that were compared lie within 1 meV per magnetic atom of each other, so in this method the crystal would order only below about 10 K, if at all, unless other pairs of spins couple more strongly.", "The magnetic order is undecided, since the lowest states are too close to rank with confidence. One of them has opposed spins and no net moment, and the values are for another.", "No state is clearly lower than this one, of those found from ten collinear starts. The list's distances and energies, per U, are from rougher runs with fewer k-points, on the structure relaxed from parallel spins. With the full k-points, and relaxed only where that promised a gain, the best other state lies 0.1 meV per U lower. That is so slight that parallel spins are shown by convention. The list leaves out further states, from +0.1 up.", "The electrons with a U may settle in several states, and this is the lowest that a search found in this cell. A run that starts from free atoms' orbitals, with high parallel spins, ends instead in another insulating state. That lies 28 meV per atom above the lowest state that a search of the orbitals finds, with both on a starting guess that a learned potential had relaxed and DFT hadn't."]}}